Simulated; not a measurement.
{"formula": "Rh2Pt9Zn", "space_group": "P4/mmm", "property": "Bader charges", "method": {"name": "r²SCAN, with Bader's analysis of the density", "program": "our DFT code", "known_error": "In our tests on over 100 crystals, our DFT code's and VASP's mean charges of an element differed by 0.01 e in the median, and by about 0.3 e at most, in perchlorates, where our DFT code's match a calculation with all the electrons."}, "notes": ["Sites are numbered by element in the order of the structure's list, and are given only where an element's atoms differ by 0.05 e or more.", "A Bader charge is not an oxidation state: in a salt it's usually smaller, and in an alloy it also counts how the atoms share the space.", "Our own script averages the atoms' charges, and gives any maximum of the density on a bond between two like atoms of a non-metal or metalloid to those atoms.", "Electrons between the atoms, as in an electride, count as an atom's unless the density has a maximum there.", "The values leave out spin–orbit coupling."], "caution": "The crystal's structure or ground state is in some doubt; see the notes after the results.", "values": {"mean_charges_e": {"Rh": 0.28, "Pt": -0.15, "Zn": 0.81}, "charges_of_unlike_sites_e": {"Pt1": -0.24, "Pt2": -0.09, "Pt3": -0.11, "Pt4": -0.18}, "mean_basin_volumes_Å3": {"Rh": 13.4, "Pt": 15.8, "Zn": 9.7}}, "structure": {"cell": {"a": 3.893, "c": 11.77}, "sites": [["Rh", "2g", 0, 0, 0.3373], ["Pt", "1c", 0.5, 0.5, 0], ["Pt", "2e", 0, 0.5, 0.5], ["Pt", "2h", 0.5, 0.5, 0.3298], ["Pt", "4i", 0, 0.5, 0.1648], ["Zn", "1a", 0, 0, 0]], "relaxed_in": "r²SCAN", "starting_structure": "a calculated one from the Alexandria database"}, "ground_state": {"method": "r²SCAN", "program": "our DFT code", "energy_above_hull_meV_per_atom": 11, "magnetic_order": "antiferromagnetic", "kind_of_order_is_decided_in_this_method": false}, "notes_on_the_results": {"notes": ["The remaining notes are on the crystal's structure and ground state.", "The magnetic order is undecided, since the lowest states are too close to rank with confidence. DFT often gives a metal weak moments that the real one lacks, so this one's may not be real.", "The moments vanish in a run with spin–orbit coupling, so the magnetic order that is given may exist only without it."]}, "run_times": {"this_property": ["Our DFT code, r²SCAN single point with Bader charges (12 atoms, 486 k-points, spin-polarised): 74 s on 16 vCPUs (AMD EPYC)."]}}